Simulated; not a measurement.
{"formula": "Sc3Cu2Ga", "space_group": "P4/mmm", "property": "electric field gradients and quadrupole couplings", "method": {"name": "r²SCAN", "program": "dft", "known_error": "In our tests on 74 crystals, 83 quadrupole couplings of various elements lay typically 10% from the measured ones, and within 25% four times in five, though small ones can be far off."}, "notes": ["The gradients are for atoms at rest. Vzz is the tensor's principal value of largest size. A coupling is the size of eQVzz/h, for the isotope's tabulated quadrupole moment Q (Stone, IAEA, INDC(NDS)-0833, 2021). A site's number counts its element's sites in the structure's order."], "caution": "Some of these results are doubtful; see the notes after them.", "values": {"sites": {"Sc1": {"Vzz_1e21_V_per_m2": -0.74, "asymmetry": 0.0, "isotope": "45Sc", "quadrupole_coupling_size_MHz": 3.93, "highest_NQR_line_MHz": 0.842}, "Sc2": {"Vzz_1e21_V_per_m2": 0.01}, "Cu": {"Vzz_1e21_V_per_m2": 0.94, "asymmetry": 0.0, "Vzz_axis": "along c", "isotope": "63Cu", "quadrupole_coupling_size_MHz": 4.97, "highest_NQR_line_MHz": 2.49}, "Ga": {"Vzz_1e21_V_per_m2": -3.37, "asymmetry": 0.0, "isotope": "69Ga", "quadrupole_coupling_size_MHz": 13.9, "highest_NQR_line_MHz": 6.96}}}, "structure": {"cell": {"a": 3.267, "c": 9.859}, "sites": [["Sc", "1a", 0, 0, 0], ["Sc", "2g", 0, 0, 0.3241], ["Cu", "2h", 0.5, 0.5, 0.1659], ["Ga", "1d", 0.5, 0.5, 0.5]], "relaxed_in": "r²SCAN", "starting_structure": "a calculated one from the Alexandria database"}, "ground_state": {"method": "r²SCAN", "program": "dft", "energy_above_hull_meV_per_atom": 13, "magnetic_order": "none"}, "notes_on_the_results": {"notes": ["By Löwdin's projections, Cu's d orbitals hold 9.68 electrons, and dxy + dx²−y² − (dxz + dyz)/2 − dz² is −0.01, with z along the axis of Vzz. These counts move charge from anions to cations, so they compare only between sites with like neighbours, and to about 0.03 electron. A positive imbalance makes Vzz more positive, but uneven p orbitals, which aren't counted, often outweigh it.", "At Sc1, Sc2 and Ga, a coarser mesh of k-points may change the gradient by up to a quarter, or by 0.04 × 10²¹ V/m² where it is small.", "At Sc2 the asymmetry comes out as 0.00, and 45Sc's coupling and highest NQR line as 0.037 and 0.008 MHz. Only Vzz is given as a value, and it shows only that the gradient is near zero, since in a metal so small a one may be mostly the k-mesh's noise.", "The remaining notes are on the crystal's structure and ground state.", "Another structure of this formula, one from Alexandria in space group P-3m1, lies 6 meV per atom below the crystal."]}, "run_times": {"this_property": ["r²SCAN single point with electric field gradients (6 atoms, 3,888 k-points): 12 s on 16 vCPUs (AMD EPYC).", "r²SCAN single point with electric field gradients (6 atoms, 1,800 k-points): 21 s on 4 vCPUs (AMD EPYC).", "r²SCAN single point (6 atoms, 864 k-points): 15 s on 4 vCPUs (AMD EPYC).", "Together these used 5.6 vCPU-minutes."]}}